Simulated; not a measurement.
{"material": "amorphous SiO₂/largely crystalline HfO₂ with an oxide layer of 50% Ca and 50% Pr", "family": "dipole layers between amorphous silica and largely crystalline hafnia", "design": {"dopant": "Pr", "codopant": "Ca", "share": 50}, "added_cations_1e14_per_cm2": {"Ca": 3.63, "Pr": 3.63}, "method": "Learned potentials made this structure. NEP89 quenched the two films, and PET-MAD relaxed them, and then, with every mass set to 25 u, melted the middle of the stack at 5000 K, held it at 3200 K for 4.5 ps, cooled it to 1400 K in 9 ps and then to 100 K, and relaxed it. r²SCAN in our DFT code at 500 eV (PAW, Γ point, dipole correction) then relaxed it for up to 12 steps, towards 0.12 eV/Å. Atoms tagged 0 stayed where the potentials put them, and those tagged 2 moved as one body. The undoped stacks' and crystalline oxides' values were calculated beforehand in our DFT code, with the same PAW files. A threshold shift is the vacuum step of a blank, which is the same stack with a layer of HfO₂, less this stack's. The learned potential is poor for open 4f shells, so it melted La in place of Pr, and only the DFT relaxation tells the two apart. There Pr is trivalent, with its 4f electrons held in the core, so their levels are left out of the gap.", "check_against_measurements": "This method missed its check: for six elements, differences between mean shifts were 0.32 V off, where 0.25 was allowed and predicting no change gives 0.44. That supports a large change's direction, and not its size. The other quantities are unchecked. No measured shift was compared for Ca. No measured shift was compared for Pr.", "limits": "There is no silicon channel, gate metal or fixed charge, and the layer was put at the interface by hand. The potentials have no explicit long-range electrostatics. PET-MAD's energies favour large dipoles more than r²SCAN's do, so it probably exaggerates differences between layers. The slab's free faces can set its gap. The melt's height is fixed by an assumed volume for each oxide, which the added thickness mostly repeats.", "note": "This is one small glass. Its step scatters from glass to glass by 0.6 to 1.2 V, depending on the layer, so only the mean of many is a prediction. A state's shares are as our DFT code divides it among the atoms, and another division would give other shares.", "caution": "Some of these results are doubtful; see the notes after them.", "zero_of_the_shifts": "The blank only adds HfO₂ to HfO₂, which should shift nothing, yet its vacuum step lies 0.26 ± 0.05 V from that of the stack with no layer, for an unknown cause. So the zero of these shifts is unsure by about that much, and those from the blank were mostly more negative than the measured ones.", "threshold_shift_of_all_cells_V": {"mean": -0.807, "standard_error": 0.086, "cells": 125, "mean_from_the_stack_with_no_layer": -0.549}, "r2SCAN": {"vacuum_step_hafnia_less_silica_eV": -1.394, "slab_gap_eV": 3.867, "highest_filled_state_shares": {"O": 0.94, "Si": 0.04, "Hf": 0.0, "Pr": 0.0, "Ca": 0.01}, "lowest_empty_state_shares": {"O": 0.39, "Si": 0.0, "Hf": 0.61, "Pr": 0.0, "Ca": 0.0}, "threshold_shift_V": -0.232, "largest_force_left_eV_per_angstrom": 0.092, "dopants": {"Ca": {"effective_coordination_number": 4.84, "oxygen_bond_angstrom": 2.359, "share_of_its_oxygens_on_Si": 0.63, "share_of_its_oxygens_on_Hf": 0.37}, "Pr": {"effective_coordination_number": 6.01, "oxygen_bond_angstrom": 2.452, "share_of_its_oxygens_on_Si": 0.4, "share_of_its_oxygens_on_Hf": 0.6}}, "Si_O_Si_bridges": 43, "oxygens_on_one_Si": 10, "O_O_bonds": 0}, "structure_from_the_learned_potentials": {"cell_angstrom": [10.5, 10.5, 29.0], "elements": "O Si O O O O O O O O O O O Si Si Si O O Si Si O O O O Si Si O Si Si O Si O Si O O O O Si O Si Si O O O Si O O O O O Si O O O O O O O Si O Si O Si O O Si Si Si Si O O O O Hf O O O Hf O O O Hf O O Hf O O Hf Hf O O Hf O O O O Hf O O O O Hf Hf O Hf O Hf Hf O Hf O O O Hf O O Hf O O Hf O O O Hf Hf O Hf O O O O Hf Hf O O Hf O O O O O Hf O O O O Pr Ca O O Ca Pr O Pr O O Ca O O O Pr Ca", "tags": "100110001110111100110010000011100110110001111101011010011110000111001100121121222111221122211111122121222221211212221121221121112212211221112221111111111111111111", "positions_angstrom": [[8.833, 1.472, 14.463], [8.002, 7.991, 6.055], [7.133, 3.147, 7.426], [8.262, 6.542, 9.801], [2.441, 7.218, 12.466], [8.863, 3.274, 5.518], [6.727, 7.056, 5.668], [1.797, 2.548, 8.505], [6.526, 5.695, 11.571], [3.987, 5.15, 12.338], [2.986, 9.712, 12.939], [3.029, 1.208, 6.591], [9.782, 0.239, 12.105], [10.048, 1.286, 13.397], [10.494, 3.957, 11.714], [2.508, 5.641, 12.796], [7.755, 9.486, 5.393], [6.931, 1.698, 5.169], [5.238, 4.719, 11.422], [4.341, 0.146, 13.079], [6.109, 5.636, 7.801], [7.339, 0.576, 7.529], [0.083, 3.136, 10.355], [2.779, 5.827, 8.406], [5.842, 5.8, 6.214], [6.678, 1.872, 8.296], [9.803, 2.257, 7.974], [6.895, 0.259, 5.971], [4.715, 8.979, 9.519], [2.368, 5.278, 14.354], [8.541, 7.038, 14.051], [10.271, 7.116, 8.186], [10.006, 3.238, 6.655], [9.083, 4.781, 11.712], [5.711, 3.276, 11.882], [5.298, 10.439, 5.973], [4.751, 4.766, 9.883], [6.144, 1.773, 11.416], [10.113, 4.796, 7.101], [2.876, 5.554, 6.807], [8.895, 7.682, 8.844], [6.81, 1.968, 9.901], [7.215, 1.166, 12.386], [4.869, 7.406, 9.118], [8.083, 6.019, 11.321], [10.402, 2.864, 12.95], [8.03, 8.326, 7.64], [1.305, 4.861, 11.974], [1.516, 6.285, 6.222], [0.977, 8.98, 11.31], [10.336, 9.938, 10.734], [4.183, 9.732, 8.138], [4.724, 0.926, 11.693], [0.881, 2.665, 6.006], [4.234, 6.1, 6.083], [9.261, 8.959, 9.951], [9.89, 6.288, 14.532], [5.543, 9.747, 13.727], [2.488, 8.683, 11.779], [3.01, 3.944, 6.613], [10.464, 6.344, 6.762], [6.355, 4.455, 5.399], [4.367, 0.51, 7.176], [8.445, 7.203, 12.372], [0.374, 0.588, 9.73], [4.627, 5.9, 8.754], [2.219, 2.569, 6.925], [7.271, 3.165, 5.813], [0.39, 2.103, 9.165], [3.418, 8.894, 10.516], [9.401, 7.14, 5.756], [5.075, 1.674, 8.079], [7.483, 10.001, 19.929], [9.146, 10.08, 23.403], [7.418, 4.716, 19.859], [0.373, 2.036, 20.148], [5.646, 8.616, 22.01], [9.123, 5.849, 19.625], [2.146, 0.839, 21.823], [2.147, 3.364, 22.011], [7.397, 0.873, 23.779], [7.359, 8.565, 18.498], [0.436, 3.798, 16.125], [9.028, 4.528, 17.879], [7.395, 7.498, 22.3], [3.895, 6.124, 23.771], [0.427, 7.187, 20.158], [4.036, 3.157, 18.337], [2.147, 10.081, 23.404], [3.898, 8.932, 23.831], [9.144, 0.834, 21.82], [5.809, 0.669, 19.772], [3.79, 2.317, 16.53], [3.923, 8.709, 16.276], [9.117, 7.3, 18.214], [7.343, 7.237, 20.162], [7.429, 3.275, 18.323], [3.897, 0.874, 23.774], [2.147, 8.614, 22.012], [8.291, 8.594, 14.425], [5.647, 6.09, 21.818], [2.175, 5.67, 19.696], [3.896, 2.249, 22.304], [9.146, 3.359, 22.015], [5.646, 4.833, 23.4], [7.393, 3.684, 23.83], [3.895, 7.5, 22.301], [0.321, 3.289, 18.094], [7.395, 8.932, 23.826], [3.905, 8.172, 18.206], [3.884, 7.175, 20.09], [0.398, 3.681, 23.83], [3.841, 1.708, 19.928], [5.647, 10.082, 23.403], [9.148, 8.611, 22.012], [0.394, 6.122, 23.78], [9.188, 0.68, 19.691], [2.267, 4.151, 18.164], [9.15, 6.083, 21.819], [1.922, 0.724, 19.662], [2.141, 6.088, 21.821], [3.897, 3.683, 23.829], [7.202, 3.045, 16.254], [0.428, 8.49, 18.552], [0.396, 7.494, 22.305], [2.081, 6.949, 18.077], [5.658, 5.803, 19.676], [9.239, 9.734, 18.195], [0.397, 8.93, 23.831], [7.396, 6.125, 23.771], [5.2, 9.525, 18.926], [2.146, 4.832, 23.403], [7.395, 2.246, 22.305], [0.374, 9.956, 20.011], [3.939, 4.629, 19.98], [0.397, 2.246, 22.304], [5.646, 3.366, 22.009], [7.452, 2.034, 20.143], [0.337, 4.698, 19.67], [1.468, 1.499, 17.857], [5.649, 0.84, 21.822], [9.146, 4.831, 23.403], [0.394, 0.871, 23.775], [7.326, 6.137, 14.632], [2.414, 9.58, 18.535], [6.988, 9.561, 16.718], [9.22, 10.089, 15.892], [2.29, 3.06, 14.897], [5.613, 4.364, 18.126], [9.12, 1.95, 18.096], [7.32, 9.494, 12.076], [8.812, 4.061, 15.081], [5.847, 1.769, 18.124], [2.378, 10.421, 15.997], [0.667, 8.797, 16.488], [3.897, 1.201, 14.253], [5.958, 8.056, 15.273], [6.039, 9.431, 10.246], [0.773, 0.797, 14.372], [5.756, 7.135, 18.036], [5.862, 1.305, 15.696], [1.13, 6.301, 15.921]]}, "structure_after_r2SCAN": {"cell_angstrom": [10.5, 10.5, 29.0], "elements": "O Si O O O O O O O O O O O Si Si Si O O Si Si O O O O Si Si O Si Si O Si O Si O O O O Si O Si Si O O O Si O O O O O Si O O O O O O O Si O Si O Si O O Si Si Si Si O O O O Hf O O O Hf O O O Hf O O Hf O O Hf Hf O O Hf O O O O Hf O O O O Hf Hf O Hf O Hf Hf O Hf O O O Hf O O Hf O O Hf O O O Hf Hf O Hf O O O O Hf Hf O O Hf O O O O O Hf O O O O Pr Ca O O Ca Pr O Pr O O Ca O O O Pr Ca", "tags": "100110001110111100110010000011100110110001111101011010011110000111001100121121222111221122211111122121222221211212221121221121112212211221112221111111111111111111", "positions_angstrom": [[8.788, 1.722, 14.119], [8.002, 7.991, 6.055], [7.133, 3.147, 7.426], [8.279, 6.476, 9.716], [2.253, 7.255, 12.493], [8.863, 3.274, 5.518], [6.727, 7.056, 5.668], [1.797, 2.548, 8.505], [6.705, 5.371, 11.499], [4.138, 5.54, 12.143], [2.759, 9.758, 12.768], [3.029, 1.208, 6.591], [9.66, 0.396, 11.874], [10.047, 1.402, 13.173], [10.656, 4.003, 11.571], [2.59, 5.674, 12.594], [7.755, 9.486, 5.393], [6.931, 1.698, 5.169], [5.244, 4.714, 11.315], [4.197, 0.06, 12.769], [6.109, 5.636, 7.801], [7.339, 0.576, 7.529], [0.024, 3.124, 10.264], [2.779, 5.827, 8.406], [5.842, 5.8, 6.214], [6.678, 1.872, 8.296], [9.803, 2.257, 7.974], [6.895, 0.259, 5.971], [4.665, 8.949, 9.504], [2.437, 5.205, 14.105], [8.613, 7.263, 13.863], [10.271, 7.116, 8.186], [10.006, 3.238, 6.655], [9.287, 4.87, 11.712], [5.299, 3.209, 11.813], [5.298, 10.439, 5.973], [4.774, 4.721, 9.783], [5.872, 1.754, 11.333], [10.113, 4.796, 7.101], [2.876, 5.554, 6.807], [8.895, 7.682, 8.844], [6.765, 1.952, 9.929], [6.749, 1.198, 12.534], [4.878, 7.392, 9.096], [8.165, 5.974, 11.242], [10.686, 2.9, 12.785], [8.03, 8.326, 7.64], [1.526, 4.849, 11.644], [1.516, 6.285, 6.222], [0.817, 8.937, 11.214], [10.257, 9.969, 10.621], [4.183, 9.732, 8.138], [4.483, 0.835, 11.347], [0.881, 2.665, 6.006], [4.234, 6.1, 6.083], [9.162, 8.996, 9.885], [9.956, 6.479, 14.282], [5.334, 9.554, 13.356], [2.326, 8.655, 11.67], [3.01, 3.944, 6.613], [10.464, 6.344, 6.762], [6.355, 4.455, 5.399], [4.367, 0.51, 7.176], [8.381, 7.258, 12.188], [0.422, 0.541, 9.615], [4.626, 5.898, 8.711], [2.219, 2.569, 6.925], [7.271, 3.165, 5.813], [0.399, 2.075, 9.125], [3.32, 8.779, 10.446], [9.401, 7.14, 5.756], [5.075, 1.674, 8.079], [7.261, 9.954, 19.445], [8.94, 10.02, 22.894], [7.227, 4.677, 19.345], [0.154, 1.982, 19.647], [5.439, 8.556, 21.501], [8.936, 5.808, 19.121], [1.94, 0.779, 21.314], [1.94, 3.304, 21.503], [7.19, 0.813, 23.27], [7.169, 8.55, 17.986], [0.272, 3.556, 15.708], [8.864, 4.465, 17.38], [7.189, 7.438, 21.791], [3.688, 6.064, 23.262], [0.226, 7.123, 19.67], [3.883, 3.102, 17.88], [1.94, 10.021, 22.896], [3.691, 8.872, 23.322], [8.938, 0.774, 21.311], [5.609, 0.625, 19.254], [3.556, 2.166, 16.165], [3.533, 8.403, 15.768], [8.929, 7.248, 17.717], [7.129, 7.203, 19.647], [7.219, 3.243, 17.805], [3.69, 0.814, 23.266], [1.94, 8.554, 21.503], [8.46, 8.858, 14.056], [5.44, 6.03, 21.309], [1.964, 5.586, 19.199], [3.689, 2.189, 21.795], [8.939, 3.299, 21.506], [5.44, 4.773, 22.891], [7.186, 3.624, 23.321], [3.688, 7.44, 21.792], [0.128, 3.198, 17.643], [7.188, 8.872, 23.318], [3.701, 8.099, 17.755], [3.694, 7.124, 19.59], [0.191, 3.621, 23.321], [3.65, 1.653, 19.442], [5.44, 10.022, 22.894], [8.941, 8.551, 21.503], [0.187, 6.062, 23.271], [8.973, 0.628, 19.218], [2.066, 4.007, 17.764], [8.943, 6.023, 21.31], [1.717, 0.658, 19.178], [1.934, 6.028, 21.312], [3.69, 3.623, 23.32], [7.015, 3.156, 15.766], [0.227, 8.435, 18.082], [0.189, 7.434, 21.796], [1.868, 6.892, 17.6], [5.479, 5.769, 19.162], [9.03, 9.651, 17.792], [0.19, 8.87, 23.322], [7.189, 6.065, 23.262], [5.016, 9.499, 18.355], [1.939, 4.772, 22.894], [7.188, 2.186, 21.796], [0.187, 9.898, 19.538], [3.767, 4.594, 19.498], [0.19, 2.186, 21.795], [5.439, 3.306, 21.5], [7.252, 1.983, 19.65], [0.126, 4.642, 19.208], [1.169, 1.336, 17.368], [5.442, 0.78, 21.314], [8.94, 4.771, 22.894], [0.187, 0.811, 23.266], [7.384, 6.416, 14.502], [2.293, 9.535, 18.117], [6.823, 9.636, 16.225], [9.196, 10.361, 15.624], [2.129, 3.046, 14.565], [5.418, 4.354, 17.619], [8.882, 1.843, 17.565], [7.299, 9.545, 11.975], [8.774, 4.283, 14.848], [5.689, 1.744, 17.62], [2.347, 10.482, 15.642], [0.53, 8.931, 16.085], [3.868, 1.166, 13.919], [5.721, 7.964, 14.967], [5.982, 9.419, 10.224], [0.669, 0.752, 14.146], [5.568, 7.114, 17.498], [5.902, 1.291, 15.114], [1.452, 6.941, 15.244]]}, "notes_on_the_results": {"known_limit": "Where our DFT code holds a lanthanide's 4f shell in the core, it uses pslibrary's PAW files with an added f projector. That projector was set by agreement with VASP, so a repeat in VASP isn't wholly independent. "}, "run_times": ["melt and quench of 2 cells with the learned potential PET-MAD, 64 runs (162 atoms): 2,072 to 5,404 s each on 4 vCPUs (AMD EPYC, Intel Xeon).", "r²SCAN relaxation in our DFT code, 126 runs (162 atoms): 146 to 1,388 s each on 16 vCPUs (AMD EPYC, Intel Xeon).", "HSE06 single point in our DFT code, 4 runs (162 atoms): 453 to 1,267 s each on 16 vCPUs (AMD EPYC, Intel Xeon)."]}